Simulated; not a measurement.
{"formula": "La3Au4In4", "space_group": "Immm", "property": "orbital make-up of the electronic states", "method": {"name": "r²SCAN, with Löwdin's projections of the states", "program": "our DFT code", "known_error": "In our tests on 61 crystals, our DFT code and VASP agreed within 0.05 eV on a centre and 1 point on a share nine times in ten, but another choice of orbitals often changes a share by 10 to 60% of itself, and typically moves a centre by 0.1 eV, or by 0.3 for an early metal's d and 0.7 for a metal's p."}, "notes": ["Our DFT code projects the states on free atoms' orbitals, made orthogonal by Löwdin's method, and our own script averages over energy, so counts and shares are approximate.", "A shell's centre is the mean energy of the middle 80% of its filled states, over all its element's atoms, and its marks are the means around their 10% and 90% points. Its count includes its share of the bonds, so a formally empty shell has one too.", "Energies are from the Fermi level, and states are counted down to −12 eV, or −17 for La 5d, In 5s and In 5p. A shell may have gaps between its marks, so its centre is a mean and needn't be a level. Weight in a distant band can pull a mark far out, and the centre too.", "Densities of states are of both spins, and are converged to about 5%, except beside narrow peaks and in dips. Those at the Fermi level are averaged over about 0.1 eV, so beside a steep edge they take in its tail.", "The rest of the states lies in shells that aren't named, such as most elements' outer s, or in no orbital, as between the atoms. Most metals' empty p shells aren't projected on, so their neighbours' counts and shares take in part of that weight.", "The d shell of La is wide enough to take in part of the neighbours' states, so its weight in the filled states and at the Fermi level can be too high.", "The f shell of La is empty in the free atom, so its count is mixed in from other states, and its weight in the filled states and at the Fermi level depends much on the projection.", "These states are calculated without spin–orbit coupling, which would split Au 5d and In 5p."], "values": {"filled_shells": {"La 5d": {"electrons_per_atom": 2.2, "centre_eV": -2.34, "lower_mark_eV": -6.1, "upper_mark_eV": -0.2}, "La 4f": {"electrons_per_atom": 0.2, "centre_eV": -1.87, "lower_mark_eV": -5.2, "upper_mark_eV": -0.1}, "Au 5d": {"electrons_per_atom": 9.5, "centre_eV": -5.06, "lower_mark_eV": -5.8, "upper_mark_eV": -4.2}, "In 5s": {"electrons_per_atom": 1.2, "centre_eV": -5.85, "lower_mark_eV": -8.4, "upper_mark_eV": -1.9}, "In 5p": {"electrons_per_atom": 2.2, "centre_eV": -2.91, "lower_mark_eV": -6.6, "upper_mark_eV": -0.5}}, "states_at_the_fermi_level_per_eV_per_atom": 0.66, "mean_states_per_eV_per_atom_in_ranges_from_the_fermi_level": {"−1.5 to 0 eV": 0.52, "−0.3 to 0 eV": 0.62, "0 to 0.3 eV": 0.71, "0 to 1.5 eV": 0.62}, "shares_at_the_fermi_level_percent": {"La 5d": 46, "In 5p": 25, "La 4f": 5, "Au 5d": 4, "In 5s": 2, "the rest": 17}, "states_at_the_fermi_level_per_eV_per_atom_of_its_element": {"La 5d": 1.11, "La 4f": 0.13, "Au 5d": 0.07, "In 5s": 0.041, "In 5p": 0.46}}, "structure": {"cell": {"a": 4.482, "b": 7.764, "c": 15.615}, "sites": [["La", "2a", 0, 0, 0], ["La", "4j", 0.5, 0, 0.3791], ["Au", "4h", 0, 0.1924, 0.5], ["Au", "4i", 0, 0, 0.22], ["In", "8l", 0, 0.3043, 0.329]], "relaxed_in": "r²SCAN", "starting_structure": "a calculated one from the Alexandria database"}, "ground_state": {"method": "r²SCAN", "program": "our DFT code", "energy_above_hull_meV_per_atom": 32, "magnetic_order": "none"}, "notes_on_the_results": {"notes": ["Within 1.5 eV of the Fermi level the density of states, per eV and atom and averaged over about 0.1 eV, is highest (2.00) at the upper end of that range. Within 1.5 eV of the Fermi level it is lowest (0.30) at +0.65 eV."]}, "run_times": {"this_property": ["Our DFT code, r²SCAN single point with density of states (11 atoms, 8×8×8 k-mesh, 15×15×15 k-mesh for the density of states): 79 s on 16 vCPUs (AMD EPYC)."]}}